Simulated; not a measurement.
{"material": "amorphous MgAl₂O₄", "defect": "Sb in place of Al", "method": "These results are calculated by density functional theory, in the hybrid HSE06 unless a key names another functional. The film is modelled by 6 periodic cells, with no surface, which were chosen from 8 for a low energy and a wide gap. First the learned potential PET-MAD-S 1.6 quenched them from the melt at about 60 K/ps, with springs to keep hot anions from pairing. r²SCAN then aged each by keeping whichever of over 100 local disturbances lowered it, and r²SCAN+rVV10 relaxed it to zero stress. Plain r²SCAN then relaxed its atoms once more. Each site is a random Al atom of a cell. The film only relaxes about the defect, and isn't melted or annealed with it, so an impurity that was there during growth may be bonded otherwise. Our plane-wave PAW DFT code relaxed each charge at fixed volume and spin, first in r²SCAN (500 eV) from distorted starts and from the neighbouring charges' structures, and then in HSE06 (450 eV) from the best of those, at the k-point (¼, ¼, ¼), with Γ too for the band edges. Spin–orbit coupling and zero-point motion are left out. Charged cells have Kumagai and Oba's correction, and vertical levels that of Gake et al., both in our own code, with the film's dielectric constants from perturbation theory in r²SCAN, at Γ in one to three of its cells.", "known_error": "In our tests, mostly on vacancies, H and main-group guests in oxides and nitrides, a site's thermodynamic level in HSE06 moved by 0.05 eV in VASP at the same structures (root mean square), by 0.2 in a cell four times as large, and by 0.2 with 60% more starts, which moved a mean of six sites by 0.1. Most hardly moved, and a few by 1 eV or more. Those starts moved HSE06's vertical levels by 0.4 eV, and formation energies in both HSE06 and r²SCAN by 0.2, apart from two sites in Si₃N₄. Where we compared them, HSE06's gaps of such cells lay from about 1.5 eV under measured ones (SiO₂ and AlN) to about 1 over (Nb₂O₅), so whether a level near an edge is in a real film's gap isn't settled.", "check_against_measurements": "In HSE06, eleven vertical levels in amorphous oxides were 0.9 eV from measured absorption, photoemission and detrapping energies (root mean square), which misses our bar of 0.6, though an absorption also has the attraction that these leave out. The error in a change was 1.2 eV, against 2.1 for predicting none. HSE06's thermodynamic levels in two silicate glasses failed against redox potentials in melts: under 80% of pairs were in order, and changes were worse than predicting none. A melt compensates each charge and these cells don't, and the errors follow the defect's charge, by about 1 eV for each unit.", "definitions": "A level is the Fermi level at which two relaxed charges are equal in energy, whatever barrier lies between them. A vertical level keeps the atoms of its first charge, and has no attraction between electron and hole. Each method's edges are its own highest filled and lowest empty levels of the same cell with nothing added. They can be tail states, and they and the film's own traps can lie on the miscoordinated atoms that a fast quench leaves. U is the level at which a charge gains an electron less that at which it loses one. It is given only at sites where every carrier is on or beside the defect, and the spin on the Sb changes in both steps with no bond between anions made or broken, so its mean needn't be the difference of the mean levels. A carrier counts as spread if under about half of it lies in a sphere of 15 atoms' volume. So small a cell can't hold a shallow, hydrogen-like state. A state with no unpaired electron is spin-restricted. Each method has its own state of each charge, which is the lowest that it found, except that one with a spread carrier has to be 0.7 eV lower to count, and one with a carrier trapped elsewhere 0.5 eV. Charges that weren't tried can be lower, as the film itself can trap further carriers. A bond is any contact within 0.45 Å of the covalent radii's sum that no third atom bridges at over 80°. Formation energies have the Fermi level at the method's own valence edge, and exchange atoms with rhombohedral Sb and fcc Al. They leave out what the glass itself gained, where undoing the defect shows a gain. If the Sb held all the change, its formal valence would be the charge plus 3. An atom's spin or share is that in its Voronoi cell.", "charges_tried": ["+2", "+1", "0", "−1"], "site": "6 of 6", "place_angstrom": [7.82, 10.44, 2.09], "bonds_of_the_Al_that_was_there_in_r2scan": "O at 1.75, O at 1.76, O at 1.82, O at 1.88, O at 1.96 Å", "the_host_cells_atoms_by_number_of_bonds_in_r2scan": {"Al": {"4": 23, "5": 6, "6": 1}, "Mg": {"4": 3, "5": 10, "6": 2}, "O": {"2": 1, "3": 36, "4": 23}}, "structure_before_relaxing_made_from_the_r2scan_host": {"lattice_angstrom": [[10.777, 0.455, 0.009], [0.46, 10.719, 0.26], [0.009, 0.255, 10.437]], "positions_angstrom": {"Al1": [5.58, 5.84, 9.17], "Al2": [3.42, 5.68, 2.55], "Al3": [3.19, 7.6, 10.4], "Al4": [10.91, 7.43, 4.45], "Al5": [8.45, 6.9, 9.33], "Al6": [9.54, 1.16, 0.2], "Al7": [2.92, 4.73, 9.94], "Al8": [3.44, 0.63, 5.79], "Al9": [1.06, 5.34, 6.93], "Al10": [5.1, 0.59, 8.4], "Al11": [5.46, 10.96, 3.28], "Al12": [1.21, 2.28, 7.05], "Al13": [6.69, 5.85, 2.71], "Al14": [5.14, 2.85, 4.36], "Al15": [1.05, 9.65, 5.52], "Al16": [4.01, 3.77, 7.15], "Al17": [10.53, 1.83, 4.26], "Al18": [8.96, 7.82, 1.98], "Al19": [1.14, 8.8, 1.33], "Al20": [8.56, 9.92, 9.48], "Al21": [2.88, 5.2, 4.97], "Al22": [10.39, 8.37, 7.39], "Al23": [2.62, 1.91, 9.52], "Al24": [9.21, 4.4, 7.42], "Al25": [1.63, 0.43, 1.91], "Al26": [6.62, 8.29, 3.85], "Al27": [11.25, 3.87, 10.9], "Al28": [7.09, 1.99, 6.51], "Al29": [5.28, 3.91, 1.31], "Mg30": [6.42, 8.4, 0.44], "Mg31": [6.76, 9.64, 7.0], "Mg32": [8.61, 10.13, 4.85], "Mg33": [3.24, 8.6, 4.04], "Mg34": [9.54, 4.7, 3.35], "Mg35": [6.44, 4.97, 5.8], "Mg36": [7.59, 2.41, 3.0], "Mg37": [1.14, 10.15, 9.04], "Mg38": [9.51, 1.0, 7.07], "Mg39": [8.37, 6.99, 5.31], "Mg40": [8.75, 4.52, 0.59], "Mg41": [4.3, 10.02, 1.06], "Mg42": [0.45, 5.89, 0.9], "Mg43": [6.89, 3.56, 8.7], "Mg44": [2.75, 2.63, 2.42], "O45": [10.46, 10.87, 4.7], "O46": [2.54, 9.39, 2.22], "O47": [1.3, 1.29, 8.51], "O48": [1.77, 8.66, 10.11], "O49": [1.33, 8.23, 4.53], "O50": [3.48, 6.61, 4.06], "O51": [3.31, 3.4, 8.81], "O52": [2.79, 4.26, 3.44], "O53": [5.02, 10.57, 7.17], "O54": [6.17, 4.46, 10.26], "O55": [7.74, 4.51, 2.29], "O56": [11.22, 9.96, 7.28], "O57": [10.61, 4.61, 1.73], "O58": [6.79, 0.56, 3.42], "O59": [9.0, 8.45, 8.53], "O60": [0.23, 3.79, 7.29], "O61": [2.77, 5.04, 6.8], "O62": [7.05, 7.43, 2.1], "O63": [9.5, 6.68, 3.57], "O64": [8.37, 9.09, 3.19], "O65": [1.2, 4.74, 10.0], "O66": [4.53, 8.32, 0.25], "O67": [2.71, 10.2, 5.5], "O68": [9.26, 2.89, 3.88], "O69": [8.2, 11.1, 6.63], "O70": [6.72, 2.97, 5.14], "O71": [2.91, 2.23, 6.52], "O72": [7.25, 8.64, 5.49], "O73": [3.59, 3.76, 0.94], "O74": [3.87, 0.73, 9.61], "O75": [3.85, 6.18, 9.47], "O76": [6.9, 10.19, 9.01], "O77": [8.41, 9.19, 0.7], "O78": [9.37, 0.44, 9.09], "O79": [1.0, 5.57, 5.15], "O80": [8.39, 5.31, 6.21], "O81": [0.62, 10.52, 1.11], "O82": [8.37, 2.8, 7.48], "O83": [9.88, 8.12, 5.76], "O84": [5.13, 9.24, 3.8], "O85": [0.14, 1.45, 6.0], "O86": [4.4, 1.28, 4.47], "O87": [6.14, 10.24, 1.61], "O88": [1.12, 1.51, 3.17], "O89": [9.79, 3.11, 10.33], "O90": [4.51, 4.16, 5.38], "O91": [5.55, 2.85, 2.65], "O92": [8.17, 1.18, 1.26], "O93": [6.62, 6.41, 4.37], "O94": [2.45, 6.37, 1.26], "O95": [9.14, 6.56, 0.51], "O96": [6.7, 7.16, 9.39], "O97": [1.72, 1.91, 0.62], "O98": [0.48, 6.57, 7.94], "O99": [3.46, 0.77, 2.1], "O100": [5.12, 5.5, 2.06], "O101": [5.79, 2.13, 7.78], "O102": [8.58, 5.16, 8.91], "O103": [5.59, 4.83, 7.69], "O104": [10.78, 8.09, 1.86], "Sb105": [7.82, 10.44, 2.09]}}, "gap_in_hse06_ev": 5.0, "gap_in_r2scan_ev": 3.91, "levels": [{"charges": "+2/+1", "above_valence_edge_in_hse06_ev": 2.78, "below_conduction_edge_in_hse06_ev": 2.22, "above_valence_edge_in_r2scan_ev": 1.75}, {"charges": "+1/0", "above_valence_edge_in_hse06_ev": 1.69, "below_conduction_edge_in_hse06_ev": 3.31, "above_valence_edge_in_r2scan_ev": 0.88}, {"charges": "0/−1", "above_valence_edge_in_hse06_ev": 5.16, "below_conduction_edge_in_hse06_ev": -0.15, "above_valence_edge_in_r2scan_ev": 4.25, "notes_on_hse06": ["Here it lies above the conduction edge, so charge −1 is at best metastable."]}, {"charges": "+2/0", "above_valence_edge_in_hse06_ev": 2.24, "below_conduction_edge_in_hse06_ev": 2.77, "above_valence_edge_in_r2scan_ev": 1.31}], "vertical_levels": [{"from_charge": "+1", "to_charge": "+2", "above_valence_edge_in_hse06_ev": 0.09, "below_conduction_edge_in_hse06_ev": 4.92}, {"from_charge": "+1", "to_charge": "0", "above_valence_edge_in_hse06_ev": 3.52, "below_conduction_edge_in_hse06_ev": 1.48}, {"from_charge": "0", "to_charge": "+1", "above_valence_edge_in_hse06_ev": 0.17, "below_conduction_edge_in_hse06_ev": 4.84}, {"from_charge": "−1", "to_charge": "0", "above_valence_edge_in_hse06_ev": 3.54, "below_conduction_edge_in_hse06_ev": 1.47}], "u_by_charge_in_hse06_ev": {"+1": -1.09, "0": 3.46}, "states_in_hse06": [{"charge": "+2", "unpaired_electrons": 0, "lowest_of_the_charges_tried_at_fermi_levels": "below 2.24 eV", "formation_energy_in_r2scan_ev": 2.42, "correction_included_in_hse06_ev": 1.32, "bonds_of_the_added_Sb": "O at 1.87, O at 1.87, O at 1.88, O at 1.94, O at 2.00 Å", "unpaired_electrons_tried_in_either_method": [0], "starts": {"HSE06": 1, "r²SCAN": 7}, "largest_force_ev_per_angstrom": 0.027, "relaxed_positions_of_atoms_that_moved_over_0.15_angstrom": {"Al6": [9.64, 1.19, 0.0], "Al18": [9.09, 7.75, 2.01], "Al26": [6.24, 8.09, 4.03], "Mg30": [6.42, 8.21, 0.47], "Mg32": [8.75, 9.99, 4.92], "Mg36": [7.53, 2.66, 3.31], "Mg37": [1.27, 10.1, 8.9], "O62": [7.08, 7.59, 2.37], "O64": [8.93, 9.28, 3.06], "O66": [4.57, 8.27, 0.38], "O92": [8.15, 1.28, 0.96], "O93": [6.49, 6.33, 4.46], "O104": [10.81, 8.05, 1.63]}}, {"charge": "+1", "unpaired_electrons": 1, "carriers": "on or beside the defect", "formation_energy_in_r2scan_ev": 4.17, "correction_included_in_hse06_ev": 0.47, "bonds_of_the_added_Sb": "O at 1.91, O at 1.94, O at 2.04, O at 2.08, O at 2.15 Å", "atoms_with_most_spin": [{"atom": "Sb105", "spin": 0.37}, {"atom": "O92", "spin": 0.22, "from_the_added_atom_angstrom": 2.2, "bonds": "Al at 1.83, Mg at 2.06, Sb at 2.15, Al at 2.21 Å"}, {"atom": "O58", "spin": 0.17, "from_the_added_atom_angstrom": 2.0, "bonds": "Al at 1.99, Sb at 2.04, Mg at 2.13, Mg at 2.24 Å"}, {"atom": "O64", "spin": 0.11, "from_the_added_atom_angstrom": 1.9, "bonds": "Al at 1.84, Sb at 1.94, Mg at 1.97 Å"}], "unpaired_electrons_tried_in_either_method": [1], "starts": {"HSE06": 1, "r²SCAN": 14}, "largest_force_ev_per_angstrom": 0.04, "relaxed_positions_of_atoms_that_moved_over_0.15_angstrom": {"Al1": [5.7, 5.63, 9.19], "Al6": [9.66, 1.14, -0.26], "Al19": [1.14, 8.83, 1.17], "Al20": [8.53, 10.05, 9.4], "Al26": [6.3, 8.13, 3.95], "Mg30": [6.48, 8.23, 0.37], "Mg36": [7.53, 2.71, 3.46], "Mg37": [1.33, 10.05, 8.81], "Mg38": [9.59, 0.87, 6.84], "Mg43": [7.11, 2.85, 9.2], "O45": [10.43, 10.96, 4.82], "O48": [1.92, 8.67, 10.04], "O49": [1.26, 8.28, 4.39], "O54": [6.31, 4.28, 10.32], "O56": [11.34, 9.84, 7.15], "O62": [7.06, 7.56, 2.31], "O64": [8.81, 9.29, 3.06], "O66": [4.61, 8.28, 0.39], "O68": [9.33, 2.99, 3.99], "O72": [7.21, 8.67, 5.35], "O75": [3.98, 6.11, 9.52], "O76": [6.82, 10.01, 8.95], "O78": [9.62, 0.25, 8.8], "O87": [6.18, 10.4, 1.66], "O92": [7.84, 0.98, -0.21], "O93": [6.5, 6.35, 4.44], "O96": [6.74, 7.02, 9.43], "O101": [5.86, 1.96, 7.92], "O102": [8.74, 5.21, 8.97], "O104": [10.83, 8.07, 1.67], "Sb105": [8.05, 10.68, 1.94]}}, {"charge": "0", "unpaired_electrons": 0, "carriers": "on or beside the defect", "lowest_of_the_charges_tried_at_fermi_levels": "above 2.24 eV", "formation_energy_in_r2scan_ev": 5.05, "bonds_of_the_added_Sb": "O at 1.93, O at 2.02, O at 2.10, O at 2.17, O at 2.44 Å", "unpaired_electrons_tried_in_either_method": [0, 2], "starts": {"HSE06": 1, "r²SCAN": 32}, "largest_force_ev_per_angstrom": 0.024, "relaxed_positions_of_atoms_that_moved_over_0.15_angstrom": {"Al1": [5.7, 5.62, 9.18], "Al6": [9.62, 1.09, -0.22], "Al20": [8.5, 10.16, 9.45], "Mg30": [6.51, 8.25, 0.25], "Mg36": [7.52, 2.67, 3.47], "Mg37": [1.34, 10.03, 8.84], "Mg38": [9.59, 0.89, 6.94], "Mg43": [7.12, 2.83, 9.17], "O48": [1.91, 8.63, 10.06], "O49": [1.3, 8.26, 4.39], "O54": [6.28, 4.25, 10.31], "O56": [11.37, 9.82, 7.14], "O58": [6.84, 0.68, 3.6], "O66": [4.63, 8.3, 0.39], "O68": [9.31, 2.99, 4.02], "O70": [6.63, 2.98, 5.27], "O75": [3.98, 6.11, 9.56], "O76": [6.76, 9.97, 9.01], "O78": [9.71, 0.2, 8.84], "O84": [5.15, 9.29, 3.65], "O87": [6.25, 10.61, 1.66], "O92": [7.82, 0.93, -0.48], "O96": [6.77, 6.99, 9.38], "O98": [0.3, 6.52, 7.92], "O101": [5.83, 1.97, 7.89], "O102": [8.74, 5.18, 8.96], "Sb105": [8.14, 10.76, 2.04]}}, {"charge": "−1", "unpaired_electrons": 1, "carriers": "on or beside the defect", "formation_energy_in_r2scan_ev": 9.3, "correction_included_in_hse06_ev": -0.04, "bonds_of_the_added_Sb": "O at 1.95, O at 2.11, O at 2.29, O at 2.35 Å", "atoms_with_most_spin": [{"atom": "Sb105", "spin": 0.4}, {"atom": "Mg36", "spin": 0.15, "from_the_added_atom_angstrom": 2.9, "bonds": "O at 1.93, O at 2.10, O at 2.10, O at 2.13, O at 2.16 Å"}], "unpaired_electrons_tried_in_either_method": [1], "starts": {"HSE06": 1, "r²SCAN": 30}, "largest_force_ev_per_angstrom": 0.021, "relaxed_positions_of_atoms_that_moved_over_0.15_angstrom": {"Al1": [5.71, 5.62, 9.18], "Al6": [9.64, 1.05, -0.23], "Al20": [8.51, 10.11, 9.44], "Mg30": [6.52, 8.26, 0.25], "Mg36": [7.52, 2.68, 3.39], "Mg37": [1.36, 10.02, 8.83], "Mg38": [9.61, 0.86, 6.92], "Mg41": [4.43, 10.03, 1.16], "Mg43": [7.14, 2.81, 9.2], "O48": [1.92, 8.62, 10.06], "O49": [1.32, 8.25, 4.37], "O54": [6.29, 4.26, 10.29], "O56": [11.39, 9.81, 7.13], "O58": [6.82, 0.66, 3.66], "O66": [4.63, 8.31, 0.37], "O68": [9.31, 2.99, 4.04], "O75": [3.99, 6.11, 9.55], "O76": [6.77, 9.97, 8.97], "O77": [8.39, 9.01, 0.53], "O78": [9.73, 0.17, 8.82], "O84": [5.17, 9.29, 3.63], "O87": [6.28, 10.64, 1.67], "O91": [5.52, 2.88, 2.8], "O92": [7.84, 0.88, -0.5], "O96": [6.77, 6.98, 9.38], "O101": [5.85, 1.98, 7.89], "O102": [8.76, 5.2, 8.97], "Sb105": [8.15, 11.03, 2.03]}}]}